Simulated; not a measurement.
{"formula": "Bi2Ru2O7", "space_group": "Fd-3m", "property": "core-level shift in X-ray photoemission", "of": {"line": "Bi 4f", "reference": "bismuth, in space group 166"}, "method": {"name": "r²SCAN without spin–orbit coupling, with a core electron lifted to the Fermi level on one atom in a supercell of 88 atoms, and the valence electrons relaxed (ΔSCF). Our own script subtracts the reference crystal's result", "program": "VASP 6.6.1", "known_error": "Our only tests on magnets were ten lines of Fe, Co, Ni, NiO, Co₃Sn₂S₂, CuBi₂O₄ and VN (to which r²SCAN gives moments), of which divalent Cu's lay 1.5 eV below the measured one, and the others from 0.7 below to 0.4 above, while in ionic oxides without moments most lines were about 1 eV too high."}, "notes": ["A positive shift is a higher binding energy than the reference's. The initial-state part is from the level's depth in the ground state, and the screening part is positive where the hole is screened less well than in the reference. Satellites, vibrations and surfaces are left out.", "The level's depth is from the crystal's own cell, and the screening part from two runs of the supercell with the same settings, with the hole and without. There the hole's atom is a species of its own, and the others may have softer PAW files.", "The reference was calculated at its measured structure.", "The remaining notes are on the crystal's structure and ground state.", "Without a U, r²SCAN can turn an insulating oxide or halide with moments into a metal.", "The magnetic orders were compared without spin–orbit coupling, which is strong on Ru, and can change which is lowest.", "r²SCAN can give a metal moments that are too large, or that the real one lacks, and can choose the wrong order."], "caution": "Some of these results are doubtful; see the notes after them.", "structure": {"origin_choice": 2, "cell": {"a": 10.333}, "sites": [["Bi", "16c", 0, 0, 0], ["Ru", "16d", 0.5, 0.5, 0.5], ["O", "8a", 0.125, 0.125, 0.125], ["O", "48f", 0.4221, 0.125, 0.125]], "relaxed_in": "r²SCAN", "starting_structure": "a calculated one from the Materials Project"}, "values": {"binding_energy_from_the_fermi_level_eV": 158.07, "binding_energy_shift_eV": 1.07, "initial_state_part_eV": 0.6, "screening_part_eV": 0.47, "counted_from": "the Fermi level", "reference_counted_from": "the Fermi level"}, "ground_state": {"method": "r²SCAN", "program": "our DFT code", "energy_above_hull_meV_per_atom": 8, "magnetic_order": "antiferromagnetic"}, "notes_on_the_results": {"notes": ["The spins were started in the crystal's antiferromagnetic order. The reference, bismuth, is calculated with no moments allowed, so any shift includes what the moments themselves do.", "A magnetic oxide or halide that has no gap here may be a false metal, whose orbitals can rearrange throughout the supercell once the hole lowers the symmetry, and so make the hole too cheap. A cell of 22 atoms gives the same cost within 0.1 eV, which shows no sign of such a rearrangement. It doesn't tell whether the real crystal has a gap.", "In the supercell of the reference, bismuth, the hole raises the Fermi level by 0.3 eV, so these energies may all be too low by up to that much.", "The remaining notes are on the crystal's structure and ground state.", "One compound that might be among its lowest competing phases, Bi₁₅Ru₁₆O₅₅ (from the Materials Project, space group Cm, with 172 atoms in its primitive cell), went uncalculated, so the energy above the hull may be too low.", "In its magnetic order, a distortion shifts atoms by up to 0.01 Å, which is averaged out in the structure that is given."]}, "run_times": {"this_property": ["VASP, r²SCAN ground state with its core levels, 2 runs: 60 s (2 atoms, 15×15×15 k-mesh) and 14 min (22 atoms, 7×7×7 k-mesh, spin-polarised) on 16 vCPUs (AMD EPYC).", "VASP, r²SCAN ΔSCF core-level binding energy from a ground state and a core-hole run, 3 runs: from 3.5 min (32 atoms, 3×3×3 k-mesh) to 34 min (88 atoms, 3×3×3 k-mesh, spin-polarised) on 16 vCPUs, summing to 43 min.", "Together these used 15 vCPU-hours.", "Its runs, timed or not, include those on its reference."]}}